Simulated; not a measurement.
{"formula": "RbCeTa2O7", "space_group": "P4/mmm", "property": "relaxed structure and formation energy", "method": {"name": "r²SCAN+U (U = 1 eV on Ce)", "program": "dft", "known_error": "On oxides and halides of Ce and uranium in our tests, it missed measured formation enthalpies by 0.04 eV per atom on average."}, "notes": ["A learned potential took the relaxation's first steps, and DFT finished it. No distortion of lower symmetry was looked for, except any that an order of spins or orbitals brings, so the crystal may be unstable against one.", "The values with spin–orbit coupling rest on a further run, with no atom moved and the spins started along c. All the others leave it out.", "The hull is built from a list of measured and predicted phases of these elements, in the same method. Most of those were relaxed by a learned potential and then loosely by DFT, which in a few left the potential's cell as it was.", "The energies of the metals with a U, and of O₂, F₂ and Cl₂, each have a shift that is fitted to measured formation enthalpies.", "A label such as O1 counts that element's sites, in the structure's order.", "The formation energy is relative to bcc Rb, Ce's fitted energy, bcc Ta and O₂'s fitted energy.", "Our list of phases has no other structure of this formula, so none was compared.", "The electrons with a U may settle in several states, and this is the lowest that a search found in this cell. The moment on Ce is the spin alone, without the orbital moment, which opposes the spin and is usually larger.", "Its gap is called direct or indirect in the zone of the magnetic cell, which is twice as large as the crystal's primitive cell and folds its bands.", "The formation energy isn't corrected for spin–orbit coupling.", "In our tests on UO₂, CeO₂ and CeF₃, the gap in r²SCAN+U was about 1 to 3 eV too narrow (against the measured gaps in Chen and Kaltsoyannis, J. Phys. Chem. C 126, 11426, 2022; Lukens et al., Chemical Science, 2023; and Itoh et al., Journal of Luminescence, 2009).", "r²SCAN+U can choose the wrong magnetic order, or give one to a crystal that really has none."], "values": {"formation_energy_eV_per_atom": -3.281, "energy_above_hull_meV_per_atom": 28, "band_gap_eV": 1.24, "gap_is_direct": false, "least_direct_gap_eV": 1.27, "density_g_per_cm3": 6.91, "volume_Å3_per_atom": 15.27, "magnetic_order": "antiferromagnetic", "kind_of_order_is_decided_in_this_method": true, "net_moment_μB_per_formula_unit": 0.0, "band_gap_with_spin_orbit_eV": 1.2, "dimensions_of_bonding": 3, "is_polar": false, "nearest_neighbours_Å": {"Ta–O": 1.78, "Ce–O": 2.67, "Rb–O": 3.15}, "neighbours": {"Rb": "8 O at 3.15 Å [distorted RbO₈ cube]", "Ce": "12 O (8 at 2.67 and 4 at 2.74 Å) [CeO₁₂ cuboctahedron]", "Ta": "6 O (1 at 1.78, 4 at 1.98 and 1 at 2.26 Å) [TaO₆ octahedron, uneven bonds, angles 77 to 103°]", "O1": "2 Ta at 2.26 Å (180° apart) and 4 Ce at 2.74 Å", "O2": "1 Ta at 1.78 Å and 4 Rb at 3.15 Å", "O3": "2 Ta at 1.98 Å (155° apart) and 2 Ce at 2.67 Å"}, "shortest_distances_of_other_pairs_Å": {"Ce–Ta": 3.55, "Rb–Rb": 3.87, "Ce–Ce": 3.87, "Ta–Ta": 3.87}, "lowest_mixture_of_other_formulas": [{"formula": "Rb2CeTa5O15", "space_group": "P4/mbm", "share_of_atoms": 0.605, "formation_energy_eV_per_atom": -3.26, "structure_is_by_analogy": true}, {"formula": "Ce3TaO7", "space_group": "Cmcm", "share_of_atoms": 0.237, "formation_energy_eV_per_atom": -3.746, "structure_is_from": "the Materials Project"}, {"formula": "Rb8Ta6O19", "space_group": "I4/m", "share_of_atoms": 0.158, "formation_energy_eV_per_atom": -2.844, "structure_is_from": "the Materials Project"}], "energy_above_that_mixture_meV_per_atom": 28}, "structure": {"cell": {"a": 3.874, "c": 11.194}, "sites": [["Rb", "1a", 0, 0, 0], ["Ce", "1b", 0, 0, 0.5], ["Ta", "2h", 0.5, 0.5, 0.2978], ["O", "1d", 0.5, 0.5, 0.5], ["O", "2h", 0.5, 0.5, 0.1384], ["O", "4i", 0, 0.5, 0.3365]], "relaxed_in": "r²SCAN+U (U = 1 eV on Ce)", "before_relaxation": {"source": "a calculated one, made by putting other elements into a structure from the Materials Project or the Crystallography Open Database and relaxing it with the learned potential PET-OMat", "space_group": "P4/mmm", "cell": {"a": 3.912, "c": 11.308}, "sites": [["Rb", "1a", 0, 0, 0], ["Ce", "1b", 0, 0, 0.5], ["Ta", "2h", 0.5, 0.5, 0.3011], ["O", "1d", 0.5, 0.5, 0.5], ["O", "2h", 0.5, 0.5, 0.1414], ["O", "4i", 0, 0.5, 0.3393]]}}, "notes_on_the_results": {"notes": ["Through its 12 O, Ce shares faces with 4 Ce and 8 Ta, and corners with 4 Ce. Through its 6 O, Ta shares faces with 4 Ce, and corners with 5 Ta (Ta–O–Ta 155 to 180°). That count leaves out Rb.", "Occupations of the f shells' natural orbitals, out of 1 for each spin, with U = 1 eV on Ce: Ce, majority 0.99, 0.03 × 3, 0.01 × 3 and minority 0.02 × 3, 0.01 × 4."]}, "run_times": {"relaxation_and_ground_state": ["r²SCAN+U single point, 17 runs: from 13 s (11 atoms, 50 k-points, light settings) to 68 s (11 atoms, 256 k-points, spin-polarised) on 4 vCPUs (Intel Xeon), summing to 9.5 min.", "r²SCAN+U single point (22 atoms, 128 k-points, spin-polarised): 23 s on 16 vCPUs (Intel Xeon).", "r²SCAN+U search for the lowest filling of the orbitals, 2 runs (spin-polarised, light settings): 13 s (22 atoms, 9 k-points) and 15 s (11 atoms, 16 k-points) on 4 vCPUs (Intel Xeon).", "r²SCAN+U relaxation (11 atoms, 128 k-points, spin-polarised, 5 steps): 40 s on 16 vCPUs (Intel Xeon).", "r²SCAN+U single point with band energies, 2 runs (22 atoms, 128 k-points, spin-polarised): 37 s (bands at 49 k-points) and 37 s (bands at 40 k-points) on 16 vCPUs (Intel Xeon).", "r²SCAN+U single point with band energies (22 atoms, 25 k-points, bands at 10 k-points, spin-polarised): 45 s on 4 vCPUs (Intel Xeon).", "r²SCAN+U+SOC single point with band energies (22 atoms, 25 k-points, bands at 10 k-points): 2.0 min on 16 vCPUs (Intel Xeon).", "Together these used 1.9 vCPU-hours."]}}